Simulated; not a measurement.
{"formula": "P4O9", "space_group": "R-3c", "property": "electric field gradients and quadrupole couplings", "method": {"name": "r²SCAN+rVV10", "program": "dft", "known_error": "In our tests on 74 crystals, 83 quadrupole couplings of various elements lay typically 10% from the measured ones, and within 25% four times in five, though small ones can be far off."}, "notes": ["The gradients are for atoms at rest. Vzz is the tensor's principal value of largest size. A coupling is the size of eQVzz/h, for the isotope's tabulated quadrupole moment Q (Stone, IAEA, INDC(NDS)-0833, 2021). A site's number counts its element's sites in the structure's order.", "The remaining notes are on the crystal's structure and ground state.", "In a crystal of molecules, the gap in r²SCAN+rVV10 was typically 35 to 45% narrower than by G₀W₀ in our tests."], "structure": {"cell": {"a": 9.487, "c": 24.557}, "sites": [["P", "12c", 0, 0, 0.0738], ["P", "36f", 0.059, 0.1934, 0.1718], ["O", "36f", 0.017, 0.4357, 0.6387], ["O", "36f", 0.0513, 0.1703, 0.8088], ["O", "36f", 0.0507, 0.1725, 0.1083]], "relaxed_in": "r²SCAN+rVV10", "starting_structure": "a calculated one from the Materials Project"}, "values": {"sites": {"P1": {"Vzz_1e21_V_per_m2": -16.9, "asymmetry": 0.0}, "P2": {"Vzz_1e21_V_per_m2": -8.68, "asymmetry": 0.21}, "O1": {"Vzz_1e21_V_per_m2": 7.45, "asymmetry": 0.09, "Vzz_axis": "towards a neighbouring P", "isotope": "17O", "quadrupole_coupling_size_MHz": 4.61, "highest_NQR_line_MHz": 1.38}, "O2": {"Vzz_1e21_V_per_m2": 12.7, "asymmetry": 0.62, "Vzz_axis": "at right angles to c", "isotope": "17O", "quadrupole_coupling_size_MHz": 7.86, "highest_NQR_line_MHz": 2.21}, "O3": {"Vzz_1e21_V_per_m2": 12.9, "asymmetry": 0.48, "Vzz_axis": "at 27° to its shortest bond (to P)", "isotope": "17O", "quadrupole_coupling_size_MHz": 8.01, "highest_NQR_line_MHz": 2.31}}}, "ground_state": {"method": "r²SCAN+rVV10", "program": "dft", "energy_above_hull_meV_per_atom": 48, "magnetic_order": "none"}, "notes_on_the_results": {"notes": ["By Löwdin's projections, O1's p orbital along the axis of Vzz holds 1.56 electrons, and the two across it 1.72 each on average; O2's p orbital along the axis of Vzz holds 1.47 electrons, and the two across it 1.79 each on average; O3's p orbital along the axis of Vzz holds 1.45 electrons, and the two across it 1.78 each on average. These counts move charge from anions to cations, so they compare only between sites with like neighbours, and to about 0.03 electron. In our tests such counts followed large changes of a gradient, but not always those of about 10%."]}, "run_times": {"this_property": ["r²SCAN+rVV10 single point with electric field gradients (52 atoms, 4×4×4 k-mesh): 16 s on 16 vCPUs (Intel Xeon).", "r²SCAN+rVV10 single point (52 atoms, 4×4×4 k-mesh): 34 s on 16 vCPUs (Intel Xeon).", "Together these used 13 vCPU-minutes."]}}